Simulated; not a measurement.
{"formula": "TiTa3N4", "space_group": "Pm-3m", "property": "surface energy and work function", "of": {"face": "(2 1 1)", "termination": "half a plane of Ta2N2, with TiTaN2 at 0.89 Å beneath it as cut"}, "method": {"name": "r²SCAN on a slab", "program": "dft", "known_error": "In our r²SCAN tests, work functions were 0.2 eV too low on average and up to 0.7 (37 faces of 16 crystals), and five elements' mean surface energies within 21% of measurement; compounds' are untested."}, "notes": ["The surface stress is rough: in our test on one face of a metal, it went from 0.8 to 1.9 N/m with the mesh and the thickness.", "The cut leaves half of one plane on each side, and a face that ends in a whole plane can have very different values.", "The cut breaks 25.8 Ta–N (2.18 Å), 25.8 Ta–Ta (3.08 Å), 21.5 Ti–Ta (3.08 Å) and 8.6 Ti–N (2.18 Å) bonds per nm², for the two new faces together.", "The slab is bare and stoichiometric. A learned potential (PET-OMat) chose its cut and starting positions, from which r²SCAN relaxed it, with its middle held. A reconstruction may have been missed, and no other thickness was tried.", "The values leave out spin–orbit coupling."], "caution": "Some of these results are doubtful; see the notes after them.", "values": {"surface_energy_J_per_m2": 2.06, "work_function_eV": 4.16, "tensile_surface_stress_averaged_over_directions_N_per_m": 0.9, "outer_atoms_move_out_from_slab_middle_A": {"Ta": -0.38, "N": -0.25}}, "structure": {"cell": {"a": 4.361}, "sites": [["Ti", "1a", 0, 0, 0], ["Ta", "3c", 0, 0.5, 0.5], ["N", "1b", 0.5, 0.5, 0.5], ["N", "3d", 0.5, 0, 0]], "relaxed_in": "r²SCAN", "starting_structure": "an ordered model of a disordered alloy, made by putting other elements into a structure from the Materials Project or the Crystallography Open Database and relaxing it with the learned potential PET-OMat", "slab": {"atoms": 48, "thickness_A": 10.7, "surface_cell": {"a": 6.17, "b": 7.55, "gamma": 90.0}}}, "ground_state": {"method": "r²SCAN", "program": "dft", "energy_above_hull_meV_per_atom": 265, "magnetic_order": "none"}, "notes_on_the_results": {"notes": ["Relaxed in a learned potential, the crystal itself gains a little by distorting, which may have lowered this surface energy by up to 0.15 J/m².", "Another cut of this face gives 1.89 J/m², as the mean of its two sides.", "Another cut of this face gives 1.87 J/m², as the mean of its two sides."]}, "run_times": {"this_property": ["The learned potential PET-OMat, first guess at the structure, which DFT may not use (8 atoms): 8 s on 4 vCPUs (AMD EPYC).", "The learned potential PET-OMat, screening and relaxations of candidate slabs, 4 runs (at most 112 atoms): from 30 s to 53 s (both of those: 1 face) on 16 vCPUs, summing to 2.8 min.", "r²SCAN relaxation in a fixed cell, 7 runs (cell with vacuum): from 46 s (40 atoms, 36 k-points, 11 steps) to 3.4 min (64 atoms, 36 k-points, 11 steps) on 16 vCPUs (AMD EPYC), summing to 14 min.", "r²SCAN single point, 7 runs (cell with vacuum): from 25 s (40 atoms, 81 k-points) to 2.1 min (64 atoms, 81 k-points) on 16 vCPUs (AMD EPYC), summing to 9.2 min.", "r²SCAN single point, 3 runs (8 atoms): from 32 s (2,106 k-points) to 67 s (2,664 k-points) on 4 vCPUs (AMD EPYC), summing to 2.5 min.", "Together these used 7.0 vCPU-hours.", "These runs were for 7 cuts of its faces together."]}}